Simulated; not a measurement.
{"formula": "Sc3Cu2Ga2", "space_group": "Immm", "property": "plasma frequency and Fermi velocity", "method": {"name": "r²SCAN", "program": "The DFT code and BoltzTraP2 26.3.1", "known_error": "In our tests on 28 metals, its plasma frequencies missed the measured ones by 13% in the median and were mostly too high, most of all in the magnets Fe and FeSn, at 1.7 and 2.6 times the measured."}, "notes": ["BoltzTraP2 interpolated the bands from 777 irreducible k-points. The sums over the Fermi surface are at 300 K, without spin–orbit coupling. The plasma frequency is Drude's, unscreened. All electrons are taken to have one mean free path λ, which isn't calculated. Correlations that make electrons heavier are left out.", "These are the figures of the magnetic order that is given, and can change much with that order."], "caution": "The crystal's structure or ground state is in some doubt; see the notes after the results.", "values": {"plasma_frequency_eV": 3.9, "rms_fermi_velocity_1e5_m_per_s": 4.31, "resistivity_times_mean_free_path_1e-16_ohm_m2": 15.4, "lowest_plasma_frequency_eV": 2.19, "highest_plasma_frequency_eV": 5.66, "resistivity_times_mean_free_path_along_best_axis_1e-16_ohm_m2": 8.09, "resistivity_times_mean_free_path_along_worst_axis_1e-16_ohm_m2": 43.4, "spin_polarisation_of_current_percent": 4}, "structure": {"cell": {"a": 3.321, "b": 4.224, "c": 17.661}, "sites": [["Sc", "2a", 0, 0, 0], ["Sc", "4j", 0.5, 0, 0.3082], ["Cu", "4i", 0, 0, 0.433], ["Ga", "4j", 0.5, 0, 0.1417]], "relaxed_in": "r²SCAN", "starting_structure": "a calculated one from the Alexandria database"}, "ground_state": {"method": "r²SCAN", "program": "dft", "energy_above_hull_meV_per_atom": 37, "magnetic_order": "ferromagnetic"}, "notes_on_the_results": {"notes": ["The plasma frequency is 5.66 eV along a, 2.95 along b and 2.19 along c, with a root mean square of 3.90.", "The resistivity times λ is 8.09 × 10⁻¹⁶ Ω m² along a, 20.5 along b and 43.4 along c, with a harmonic mean of 15.4.", "The mean plasma frequency is 2.81 eV for the majority spin and 2.70 eV for the minority spin, which add in squares. In these sums the two spins have 0.35 and 0.21 states per eV and atom, with root-mean-square velocities of 3.92 and 4.90 × 10⁵ m/s. With one relaxation time, the current's spin polarisation is 4%, in favour of the majority spin.", "The remaining notes are on the crystal's structure and ground state.", "DFT often gives a metal weak moments that the real one lacks, so this one's may not be real."]}, "run_times": {"this_property": ["r²SCAN single point with band energies, 5 runs (7 atoms, 675 k-points, spin-polarised): from 17 s (bands at 120 k-points) to 31 s (bands at 777 k-points) on 16 vCPUs (AMD EPYC), summing to 2.0 min.", "BoltzTraP2, band interpolation and Boltzmann transport, 3 runs (7 atoms, 15 bands): from 4 s (120 irreducible k-points) to 8 s (777 irreducible k-points) on 4 vCPUs (AMD EPYC), summing to 17 s.", "Together these used 33 vCPU-minutes."]}}